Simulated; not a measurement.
{"formula": "Cs3Al2F9", "space_group": "P6_3/mmc", "property": "lattice thermal conductivity", "of": {"temperature_K": 600}, "method": {"name": "the phonons' Boltzmann equation with three-phonon, four-phonon and isotope scattering, and wave-like tunnelling between branches, on forces from r²SCAN", "program": "The DFT code, phono3py 4.13 and FourPhonon 1.3, with our own scripts for the force constants", "known_error": "In our tests near 300 K, some in PBEsol, crystals that were too anharmonic for this method or had imaginary modes came out at 0.3 to 4 times the measured value."}, "notes": ["An element's sites are numbered in the order in which the structure lists them.", "Wavevectors q are in the reciprocal axes of the conventional cell.", "The remaining notes are on the crystal's structure and ground state.", "The gap of a halide in r²SCAN is typically 25 to 35% too narrow, by our tests."], "caution": "Some of these results are doubtful; see the notes after them.", "structure": {"cell": {"a": 6.252, "c": 14.503}, "sites": [["Cs", "2c", "1/3", "2/3", 0.25], ["Cs", "4f", "1/3", "2/3", 0.5645], ["Al", "4e", 0, 0, 0.1562], ["F", "6h", 0.874, 0.748, 0.25], ["F", "12k", 0.1415, 0.283, 0.0992]], "relaxed_in": "r²SCAN", "starting_structure": "a measured one from the Crystallography Open Database"}, "values": {"conductivity_W_per_m_K": null}, "ground_state": {"method": "r²SCAN", "program": "dft", "energy_above_hull_meV_per_atom": 0, "magnetic_order": "none"}, "notes_on_the_results": {"notes": ["The conductivity isn't settled, since at 600 K the calculated widths of its phonons are on average 14.7% of their frequencies, and we trust this perturbation theory only up to 8%. Without four-phonon scattering, whose calculated rates are unsure once they are so high, the mean width would be 8.3%. The fitted force constants give no imaginary phonon.", "The solution itself came to 0.62 W/(m K), as a mean over directions. That and the figures below may be far off, and count as no values. In our tests, crystals that were too anharmonic mostly came out at 0.4 to 0.9 times their measured conductivities, but CuI at 4 times. The force constants were fitted to the forces in 46 randomly displaced supercells, with Born charges found by perturbation theory with r²SCAN.", "By direction, the solution came to 0.56 W/(m K) in the plane of a and b, and 0.72 along c.", "The heat capacity is 2.24 MJ/(m³ K). In displacements as large as classical thermal motion's, the cubic forces are 26% of the harmonic ones. The strongest bonds set that figure, which says little of a loosely held atom. Over all the modes, most of which carry little heat, the phonons' widths are on average 14.7% of their frequencies, and would be 8.3% without four-phonon scattering. Four-phonon collisions make 23% of the scattering of those that carry the heat.", "Half of the heat is carried by phonons below 34 cm⁻¹, and nine tenths below 335, in a spectrum that reaches 718 and whose widest gap runs from 520 to 586. Half is carried by free paths of over 2.4 nm, in modes that hold 1.3% of the heat capacity. Half is carried by phonons that are faster than 1.6 km/s, and half by those that live longer than 1.6 ps. These medians follow whichever modes still carry the heat, so more scattering can raise them.", "By frequency, in steps of 50 cm⁻¹ from zero, the shares of the heat are 60, 17, 3, 0, 2, 1, 8, 1, 2 and 0%, with 5% above 500. By branch, counted from the lowest at each wavevector, the first 6 carry 14, 18, 15, 4, 6 and 2%, and the other 78 together 41%.", "These are the 8 modes with the largest shares of the heat on this mesh of 243 wavevectors, each with its number of equivalent wavevectors, its frequency, speed and lifetime, and their joint share: branch 3 at q = (1/9, 0, 0), ×6, 23 cm⁻¹, 3.3 km/s, 6.7 ps, 7.7%; branch 2 at q = (1/9, 0, 1/3), ×12, 18 cm⁻¹, 1.7 km/s, 12 ps, 7.5%; branch 5 at q = (1/9, 0, 1/3), ×12, 31 cm⁻¹, 2.8 km/s, 2.8 ps, 4.6%; branch 3 at q = (0, 0, 1/3), ×2, 22 cm⁻¹, 2.8 km/s, 11 ps, 4.3%; branch 1 at q = (1/9, 0, 0), ×6, 11 cm⁻¹, 1.6 km/s, 16 ps, 4.2%; branch 1 at q = (1/9, 0, 1/3), ×12, 17 cm⁻¹, 1.6 km/s, 5.2 ps, 3.0%; branch 2 at q = (1/9, 0, 0), ×6, 12 cm⁻¹, 1.6 km/s, 7.9 ps, 2.3%; branch 2 at q = (1/9, 1/9, 0), ×6, 20 cm⁻¹, 1.8 km/s, 4.3 ps, 1.2%. The modes nearest Γ also stand for the longer waves that the mesh misses, so their shares, and those of the lowest frequencies, depend on the mesh. The four-phonon rates are sampled at random, so the lifetime and share of a mode that is scattered mostly that way can be far off.", "It would be 19% higher without four-phonon scattering, the same with one isotope of each element, and the same by relaxation times. Tunnelling between modes gives 48% of it, or 0.30 W/(m K), which is left out of the shares of the heat above. Our own correction for the longest sound waves, which phono3py's mesh samples poorly, gives 7% of the conductivity. In grains of 100 nm, whose walls scatter every phonon, it is 0.59 W/(m K), or 95% as much. That includes 0.30 W/(m K) of tunnelling, which was calculated again with the walls' scattering added to the modes' widths. Of the heat in those grains, tunnelling aside, half is carried below 39 cm⁻¹ and nine tenths below 335, and the lowest three branches carry 44%. With tunnelling, the conductivity within such a grain is 0.54 W/(m K) along a, 0.54 along b and 0.69 along c. Tunnelling isn't calculated again for the mean values without four-phonon scattering and with one isotope of each element, but is held at 0.30 W/(m K).", "By the fitted force constants, the lowest optical mode at Γ is 37 cm⁻¹, moving the atoms mostly perpendicular to c, with 59% of its kinetic energy on Cs (40% on Cs1 and 19% on Cs2) and 31% on F (20% on F2 and 11% on F1); and the lowest mode of the waves that double the cell, at A, is 20 cm⁻¹, moving the atoms mostly perpendicular to c, with 65% of its kinetic energy on Cs (43% on Cs2 and 22% on Cs1) and 27% on F (18% on F2). Under 40 cm⁻¹ the fit can be off by tens of cm⁻¹, and can hide a weak instability. A mode can be low because its atoms are heavy, so these shares needn't show which atom is held most loosely.", "At 600 K its phonons are strongly damped. Heat then also shifts their frequencies, which is left out, and can change the value by a third or more.", "A separate calculation of its harmonic spectrum, by frozen waves, found no imaginary mode at its own wavevectors."]}, "run_times": {"this_property": ["Drawing of randomly displaced supercells: 2 s on 4 vCPUs (AMD EPYC).", "r²SCAN single point, 50 runs: from 7 s (84 atoms, 2 k-points) to 28 s (140 atoms, 4 k-points) on 16 vCPUs, summing to 12 min.", "r²SCAN DFPT permittivity and Born charges with their ground state (28 atoms, 32 k-points, further k-points of its own for the field's response): 19 s on 16 vCPUs (AMD EPYC).", "phono3py and FourPhonon, phonon Boltzmann transport with three-phonon scattering and randomly sampled four-phonon processes, after a fit of force constants to given forces (28 atoms, 243 three-phonon q-points): 3.5 min on 16 vCPUs (AMD EPYC).", "Together these used 4.4 vCPU-hours."]}}